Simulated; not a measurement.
{"formula": "LaSc2P3", "space_group": "P-3m1", "property": "electric field gradients and quadrupole couplings", "method": {"name": "r²SCAN", "program": "dft", "known_error": "In our tests on 74 crystals, 83 quadrupole couplings of various elements lay typically 10% from the measured ones, and within 25% four times in five, though small ones can be far off."}, "notes": ["The gradients are for atoms at rest. Vzz is the tensor's principal value of largest size. A coupling is the size of eQVzz/h, for the isotope's tabulated quadrupole moment Q (Stone, IAEA, INDC(NDS)-0833, 2021). A site's number counts its element's sites in the structure's order."], "caution": "Some of these results are doubtful; see the notes after them.", "values": {"sites": {"La": {"Vzz_1e21_V_per_m2": -1.86, "asymmetry": 0.0, "isotope": "139La", "quadrupole_coupling_size_MHz": 9.25, "highest_NQR_line_MHz": 1.98}, "Sc": {"Vzz_1e21_V_per_m2": 0.12, "asymmetry": 0.0, "Vzz_axis": "along c", "isotope": "45Sc", "quadrupole_coupling_size_MHz": 0.643, "highest_NQR_line_MHz": 0.138}, "P1": {"Vzz_1e21_V_per_m2": 0.15, "asymmetry": 0.0}, "P2": {"Vzz_1e21_V_per_m2": 0.16, "asymmetry": 0.0}}}, "structure": {"cell": {"a": 3.944, "c": 9.639}, "sites": [["La", "1a", 0, 0, 0], ["Sc", "2d", "1/3", "2/3", 0.3465], ["P", "1b", 0, 0, 0.5], ["P", "2d", "1/3", "2/3", 0.8063]], "relaxed_in": "r²SCAN", "starting_structure": "a calculated one from the Open Quantum Materials Database"}, "ground_state": {"method": "r²SCAN", "program": "dft", "energy_above_hull_meV_per_atom": 69, "magnetic_order": "none"}, "notes_on_the_results": {"notes": ["At La, P1 and P2, a coarser mesh of k-points may change the gradient by up to a quarter, or by 0.04 × 10²¹ V/m² where it is small."]}, "run_times": {"this_property": ["r²SCAN single point with electric field gradients (6 atoms, 3,087 k-points): 10 s on 16 vCPUs (AMD EPYC).", "r²SCAN single point with electric field gradients (6 atoms, 1,792 k-points): 21 s on 4 vCPUs (Intel Xeon).", "Together these used 4.1 vCPU-minutes."]}}